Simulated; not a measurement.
{"formula": "CaTe2O5", "space_group": "Pbcn", "property": "lattice thermal conductivity", "of": {"temperature_K": 600}, "method": {"name": "the phonons' Boltzmann equation with three-phonon, four-phonon and isotope scattering, and wave-like tunnelling between branches, on forces from r²SCAN", "program": "The DFT code, phono3py 4.13 and FourPhonon 1.3, with our own scripts for the force constants", "known_error": "In our tests near 300 K, some in PBEsol, crystals that were too anharmonic for this method or had imaginary modes came out at 0.3 to 4 times the measured value."}, "notes": ["The crystal is taken as perfectly ordered, and any mixing of its elements on one kind of site, as in a solid solution, would usually lower the conductivity, and greatly if their masses differ widely.", "An element's sites are numbered in the order in which the structure lists them.", "Wavevectors q are in the reciprocal axes of the conventional cell.", "The values leave out spin–orbit coupling.", "The remaining notes are on the crystal's structure and ground state.", "The gap in r²SCAN is typically 20 to 30% too narrow, by our tests."], "caution": "Some of these results are doubtful; see the notes after them.", "structure": {"cell": {"a": 7.443, "b": 11.475, "c": 6.545}, "sites": [["Ca", "4c", 0, 0.057, 0.25], ["Te", "8d", 0.1276, 0.3415, 0.0295], ["O", "4c", 0, 0.4262, 0.25], ["O", "8d", 0.1654, 0.0699, 0.5503], ["O", "8d", 0.1962, 0.2145, 0.1856]], "relaxed_in": "r²SCAN", "starting_structure": "a calculated one from the Alexandria database"}, "values": {"conductivity_W_per_m_K": null}, "ground_state": {"method": "r²SCAN", "program": "dft", "energy_above_hull_meV_per_atom": 28, "magnetic_order": "none"}, "notes_on_the_results": {"notes": ["The conductivity isn't settled, since at 600 K the calculated widths of its phonons are on average 8.0% of their frequencies, and we trust this perturbation theory only up to 8%. Without four-phonon scattering, whose calculated rates are unsure once they are so high, the mean width would be 5.3%. The fitted force constants give no imaginary phonon.", "The solution itself came to 0.88 W/(m K), as a mean over directions. That and the figures below may be far off, and count as no values. In our tests, crystals that were too anharmonic mostly came out at 0.4 to 0.9 times their measured conductivities, but CuI at 4 times. The force constants were fitted to the forces in 46 randomly displaced supercells, with Born charges found by perturbation theory with r²SCAN.", "By direction, the solution came to 0.96 W/(m K) along a, 0.77 along b and 0.91 along c.", "The heat capacity is 2.21 MJ/(m³ K). In displacements as large as classical thermal motion's, the cubic forces are 24% of the harmonic ones. The strongest bonds set that figure, which says little of a loosely held atom. Over all the modes, most of which carry little heat, the phonons' widths are on average 8.0% of their frequencies, and would be 5.3% without four-phonon scattering. Four-phonon collisions make 30% of the scattering of those that carry the heat.", "Half of the heat is carried by phonons below 40 cm⁻¹, and nine tenths below 269, in a spectrum that reaches 813 and whose widest gap runs from 624 to 703. Half is carried by free paths of over 3.0 nm, in modes that hold 1.4% of the heat capacity. Half is carried by phonons that are faster than 1.6 km/s, and half by those that live longer than 1.9 ps. These medians follow whichever modes still carry the heat, so more scattering can raise them.", "By frequency, in steps of 50 cm⁻¹ from zero, the shares of the heat are 58, 16, 5, 6, 4, 3, 2 and 2%, with 5% above 400. By branch, counted from the lowest at each wavevector, the first 6 carry 24, 15, 12, 3, 6 and 2%, and the other 90 together 39%.", "These are the 8 modes with the largest shares of the heat on this mesh of 147 wavevectors, each with its number of equivalent wavevectors, its frequency, speed and lifetime, and their joint share: branch 3 at q = (1/7, 0, 0), ×2, 25 cm⁻¹, 3.8 km/s, 8.9 ps, 4.2%; branch 2 at q = (1/7, 0, 1/7), ×4, 21 cm⁻¹, 2.3 km/s, 8.9 ps, 3.1%; branch 1 at q = (0, 0, 1/7), ×2, 14 cm⁻¹, 1.9 km/s, 19 ps, 2.8%; branch 1 at q = (1/7, 0, 0), ×2, 13 cm⁻¹, 2.5 km/s, 12 ps, 2.5%; branch 3 at q = (0, 0, 1/7), ×2, 25 cm⁻¹, 2.9 km/s, 7.2 ps, 2.5%; branch 2 at q = (1/7, 0, 0), ×2, 17 cm⁻¹, 2.3 km/s, 14 ps, 2.4%; branch 5 at q = (0, 1/3, 0), ×2, 39 cm⁻¹, 3.6 km/s, 2.9 ps, 2.3%; branch 1 at q = (1/7, 1/3, 1/7), ×8, 24 cm⁻¹, 1.6 km/s, 5.6 ps, 2.2%. The modes nearest Γ also stand for the longer waves that the mesh misses, so their shares, and those of the lowest frequencies, depend on the mesh. The four-phonon rates are sampled at random, so the lifetime and share of a mode that is scattered mostly that way can be far off.", "It would be 25% higher without four-phonon scattering, 1% higher with one isotope of each element, and the same by relaxation times, which treat every collision as resisting the flow. Tunnelling between modes gives 53% of it, or 0.46 W/(m K), which is left out of the shares of the heat above. Our own correction for the longest sound waves, which phono3py's mesh samples poorly, gives 6% of the conductivity. In grains of 100 nm, whose walls scatter every phonon, it is 0.85 W/(m K), or 97% as much. That includes 0.46 W/(m K) of tunnelling, which was calculated again with the walls' scattering added to the modes' widths. Of the heat in those grains, tunnelling aside, half is carried below 44 cm⁻¹ and nine tenths below 284, and the lowest three branches carry 47%. With tunnelling, the conductivity within such a grain is 0.91 W/(m K) along a, 0.76 along b and 0.87 along c. Tunnelling isn't calculated again for the mean values without four-phonon scattering and with one isotope of each element, but is held at 0.46 W/(m K).", "By the fitted force constants, the lowest optical mode at Γ is 17 cm⁻¹, moving the atoms mostly along c, with 75% of its kinetic energy on Te and 21% on O (12% on O1); and the lowest mode of the waves that double the cell, at q = (0, 1/2, 0), is 20 cm⁻¹, moving the atoms mostly along c, with 74% of its kinetic energy on Te and 18% on O. Under 40 cm⁻¹ the fit can be off by tens of cm⁻¹, and can hide a weak instability. A mode can be low because its atoms are heavy, so these shares needn't show which atom is held most loosely.", "At 600 K its phonons are strongly damped. Heat then also shifts their frequencies, which is left out, and can change the value by a third or more.", "A separate calculation of its harmonic spectrum, by frozen waves, found no imaginary mode at its own wavevectors.", "The remaining notes are on the crystal's structure and ground state.", "The crystal lies 28 meV per atom above another structure of this formula, a measured one (COD 2016767) in space group P2_1/c."]}, "run_times": {"this_property": ["Drawing of randomly displaced supercells: 2 s on 4 vCPUs (Intel Xeon).", "r²SCAN single point, 50 runs: from 6 s (96 atoms, 2 k-points) to 88 s (160 atoms, 4 k-points) on 16 vCPUs, summing to 20 min.", "r²SCAN DFPT permittivity and Born charges with their ground state (32 atoms, 18 k-points, further k-points of its own for the field's response): 35 s on 16 vCPUs (AMD EPYC).", "phono3py and FourPhonon, phonon Boltzmann transport with three-phonon scattering and randomly sampled four-phonon processes, after a fit of force constants to given forces (32 atoms, 147 three-phonon q-points): 5.5 min on 16 vCPUs (Intel Xeon).", "Together these used 6.8 vCPU-hours."]}}